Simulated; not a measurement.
{"formula": "Mg2RhZn6", "space_group": "P4_2/mnm", "property": "orbital make-up of the electronic states", "method": {"name": "r²SCAN, with Löwdin's projections of the states", "program": "our DFT code", "known_error": "In our tests on 61 crystals, our DFT code and VASP agreed within 0.05 eV on a centre and 1 point on a share nine times in ten, but another choice of orbitals often changes a share by 10 to 60% of itself, and typically moves a centre by 0.1 eV, or by 0.3 for an early metal's d and 0.7 for a metal's p."}, "notes": ["Our DFT code projects the states on free atoms' orbitals, made orthogonal by Löwdin's method, and our own script averages over energy, so counts and shares are approximate.", "A shell's centre is the mean energy of the middle 80% of its filled states, over all its element's atoms, and its marks are the means around their 10% and 90% points. Its count includes its share of the bonds, so a formally empty shell has one too.", "In our tests against measurement (in arXiv:1505.05245 and arXiv:2007.11150), r²SCAN put the d states of Zn and Cd 1.6 to 3.2 eV too high.", "Energies are from the Fermi level, and states are counted down to −12 eV, or −17 for Zn 3d. A shell may have gaps between its marks, so its centre is a mean and needn't be a level. Weight in a distant band can pull a mark far out, and the centre too.", "Densities of states are of both spins, and are converged to about 5%, except beside narrow peaks and in dips. Those at the Fermi level are averaged over about 0.1 eV, so beside a steep edge they take in its tail."], "caution": "Some of these results are doubtful; see the notes after them.", "structure": {"cell": {"a": 8.299, "c": 3.841}, "sites": [["Mg", "4f", 0.3398, 0.3398, 0], ["Rh", "2a", 0, 0, 0], ["Zn", "4g", 0.3336, 0.6664, 0], ["Zn", "8i", 0.002, 0.6636, 0]], "relaxed_in": "r²SCAN", "starting_structure": "a calculated one from the Alexandria database"}, "values": {"filled_shells": {"Rh 4d": {"electrons_per_atom": 8.9, "centre_eV": -2.39, "lower_mark_eV": -4.0, "upper_mark_eV": -1.0}, "Zn 3d": {"electrons_per_atom": 10.0, "centre_eV": -7.79, "lower_mark_eV": -8.3, "upper_mark_eV": -7.3}}, "states_at_the_fermi_level_per_eV_per_atom": 0.24, "mean_states_per_eV_per_atom_in_ranges_from_the_fermi_level": {"−1.5 to 0 eV": 0.43, "−0.3 to 0 eV": 0.27, "0 to 0.3 eV": 0.25, "0 to 1.5 eV": 0.26}, "shares_at_the_fermi_level_percent": {"Rh 4d": 16, "Zn 3d": 1, "the rest": 83}, "states_at_the_fermi_level_per_eV_per_atom_of_its_element": {"Rh 4d": 0.34, "Zn 3d": 0.005}}, "ground_state": {"method": "r²SCAN", "program": "our DFT code", "energy_above_hull_meV_per_atom": 96, "magnetic_order": "none"}, "notes_on_the_results": {"notes": ["Within 1.5 eV of the Fermi level the density of states, per eV and atom and averaged over about 0.1 eV, is highest (0.70) at −1.35 eV. It stays above half of that from −1.53 to −0.93 eV, which reaches beyond those 1.5 eV. Within 1.5 eV of the Fermi level it is lowest (0.22) at +0.75 eV.", "The rest of the states lies in shells that aren't named, such as most elements' outer s, or in no orbital, as between the atoms. At the Fermi level it is so large that the named shells are a poor description. Most metals' empty p shells aren't projected on, so their neighbours' counts and shares take in part of that weight."]}, "run_times": {"this_property": ["Our DFT code, r²SCAN single point with density of states (18 atoms, 225 k-points, 1,088-point k-mesh for the density of states): 46 s on 16 vCPUs (Intel Xeon)."]}}